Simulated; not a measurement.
{"formula": "Cu2MgS2", "space_group": "P-3m1", "property": "spin–orbit splittings at the band edges", "method": {"name": "r²SCAN with spin–orbit coupling", "program": "dft", "known_error": "In our tests on 11 semiconductors with no atom heavier than tellurium, r²SCAN's split-off energies were typically 5% under the measured ones (in Carrier and Wei, arXiv:cond-mat/0403409), while its gaps are usually too narrow, and its spin splittings have had only one test against measurement (Sakano et al., arXiv:1205.3005)."}, "notes": ["The bands, and so the gap, were made self-consistent with spin–orbit coupling, with no atom moved.", "The crystal has an inversion, which with time reversal keeps every level twofold, so no band's spins are split.", "Coordinates of k are in the reciprocal axes of the conventional cell.", "The remaining notes are on the crystal's structure and ground state.", "r²SCAN puts Cu's and Ag's filled d levels too high, so such a compound's gap is typically 0.6 to 1.1 eV too narrow, and can close."], "values": {"r²SCAN_gap_without_the_coupling_eV": 1.37, "r²SCAN_gap_with_the_coupling_eV": 1.36, "valence_top_at": "near k = (0.07, 0.07, 0)", "conduction_bottom_at": "Γ", "valence_spin_splitting_meV": 0, "valence_spin_splitting_coefficient_α_eV_Å": 0, "conduction_spin_splitting_meV": 0, "conduction_spin_splitting_coefficient_α_eV_Å": 0}, "structure": {"cell": {"a": 3.77, "c": 6.277}, "sites": [["Cu", "2d", "1/3", "2/3", 0.3919], ["Mg", "1a", 0, 0, 0], ["S", "2d", "1/3", "2/3", 0.7669]], "relaxed_in": "r²SCAN", "starting_structure": "a calculated one from the Open Quantum Materials Database"}, "ground_state": {"method": "r²SCAN", "program": "dft", "energy_above_hull_meV_per_atom": 61, "magnetic_order": "none"}, "notes_on_the_results": {"notes": ["Without the coupling, neither edge is a threefold level that lies clear of the other bands, so no split-off energy is given."]}, "run_times": {"this_property": ["r²SCAN+SOC single point with band energies (5 atoms, 144 k-points, with a search for the band edges over many further k-points): 10 s on 16 vCPUs (AMD EPYC)."]}}